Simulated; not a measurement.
{"formula": "CaAl2Ge2", "space_group": "P6_3/mmc", "property": "plasma frequency and Fermi velocity", "method": {"name": "r²SCAN", "program": "The DFT code and BoltzTraP2 26.3.1", "known_error": "In our tests on 28 metals, its plasma frequencies missed the measured ones by 13% in the median and were mostly too high, most of all in the magnets Fe and FeSn, at 1.7 and 2.6 times the measured."}, "notes": ["BoltzTraP2 interpolated the bands from 90 irreducible k-points. The sums over the Fermi surface are at 300 K, without spin–orbit coupling. The plasma frequency is Drude's, unscreened. All electrons are taken to have one mean free path λ, which isn't calculated. Correlations that make electrons heavier are left out."], "caution": "Some of these results are doubtful; see the notes after them.", "values": {"plasma_frequency_eV": 1.44, "rms_fermi_velocity_1e5_m_per_s": 3.92, "resistivity_times_mean_free_path_1e-16_ohm_m2": 100, "lowest_plasma_frequency_eV": 1.28, "highest_plasma_frequency_eV": 1.72, "resistivity_times_mean_free_path_along_best_axis_1e-16_ohm_m2": 73.6, "resistivity_times_mean_free_path_along_worst_axis_1e-16_ohm_m2": 123}, "structure": {"cell": {"a": 4.165, "c": 14.432}, "sites": [["Ca", "2b", 0, 0, 0.25], ["Al", "4f", "1/3", "2/3", 0.0639], ["Ge", "4f", "1/3", "2/3", 0.6178]], "relaxed_in": "r²SCAN", "starting_structure": "a calculated one from the Alexandria database"}, "ground_state": {"method": "r²SCAN", "program": "dft", "energy_above_hull_meV_per_atom": 41, "magnetic_order": "none"}, "notes_on_the_results": {"notes": ["The plasma frequency is 1.28 eV in the ab plane and 1.72 along c, with a root mean square of 1.44. On their own k-mesh, these sums have 0.11 states per eV and atom at the Fermi level.", "The resistivity times λ is 123 × 10⁻¹⁶ Ω m² in the ab plane and 73.6 along c, with a harmonic mean of 100.", "In this method it has few carriers, whose number rests on a slight overlap of the bands, so these figures are only rough.", "The remaining notes are on the crystal's structure and ground state.", "The crystal lies 41 meV per atom above another structure of this formula, a measured one (COD 8101147) in space group P-3m1.", "The ground state's bands, in r²SCAN, touch or overlap only slightly, and that functional can close a real gap."]}, "run_times": {"this_property": ["r²SCAN single point with band energies (10 atoms, 300 k-points, bands at 48 k-points): 19 s on 4 vCPUs (Intel Xeon).", "r²SCAN single point with band energies, 2 runs (10 atoms, 300 k-points): 6 s (bands at 90 k-points) and 7 s (bands at 320 k-points) on 16 vCPUs (AMD EPYC).", "BoltzTraP2, band interpolation and Boltzmann transport, 2 runs (10 atoms, 6 bands): 4 s (48 irreducible k-points) and 4 s (90 irreducible k-points) on 4 vCPUs (AMD EPYC).", "Together these used 5.3 vCPU-minutes."]}}